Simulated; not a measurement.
{"formula": "TaVCo2", "space_group": "P4/mmm", "property": "optical response and colour of a metal", "method": {"name": "r²SCAN", "program": "dft", "known_error": "In our tests on 21 metals, its reflectance near 633 nm missed the measured one by 4 percentage points in the median, but by 19 to 28 in copper, TiN and AuAl₂, and in an earlier test by 38 in VN."}, "notes": ["The spectrum is that of independent particles, without local fields or spin–orbit coupling. The free electrons' damping isn't calculated, but taken as 0.1 eV. The transitions between bands are smeared by 0.1 eV, and their lifetimes, which would smooth peaks and dips, are left out.", "A reflectance is a flat surface's at normal incidence, and the colour is that of its mirror reflection in daylight. They and ε are means over polarisations. The film is free-standing and has that mean ε, and the sunlight is AM1.5G. The sphere is far smaller than the wavelength, and a value for a range is a mean over photon energy.", "These are the figures of the magnetic order that is given, and can change much with that order. The plasma energy and colour can be far off if the moments are false.", "The lowest plasmon is taken as the first energy at which ε₁ rises through zero with an ε₂ under 2, or under 5 if that zero is sharp. The strongest peak of energy loss can lie far higher. Over 8 eV ε₁ often grazes zero, so the plasmon can be many eV wide, and another zero could have counted. Its energy hasn't been tested against measurement.", "The remaining notes are on the crystal's structure and ground state.", "r²SCAN puts the magnetic metals Cr, Fe and Co too low in energy beside many of their compounds, so one that has been made can seem unstable, most of all where that element is among its competing phases.", "r²SCAN can give a metal moments that are too large, or that the real one lacks, and can choose the wrong order."], "caution": "The crystal's structure or ground state is in some doubt; see the notes after the results.", "structure": {"cell": {"a": 2.988, "c": 5.963}, "sites": [["Ta", "1a", 0, 0, 0], ["V", "1b", 0, 0, 0.5], ["Co", "2h", 0.5, 0.5, 0.2634]], "relaxed_in": "r²SCAN", "starting_structure": "a calculated one from the Alexandria database"}, "values": {"unscreened_plasma_energy_of_free_electrons_eV": 3.58, "polarisation_of_plasmon_and_onset": "none, as they are those of the mean ε", "lowest_plasmon_eV": 17.2, "interband_onset_eV": null, "reflectance_percent": {"450 nm": 55, "550 nm": 51, "633 nm": 50, "650 nm": 50}, "permittivity_at_633_nm": {"ε1": 13, "ε2": 22}, "interband_ε2": {"0.5 eV": 54, "0.75 eV": 33, "1 eV": 23, "1.25 eV": 18, "1.5 eV": 19, "2 eV": 21, "3 eV": 27, "5 eV": 13}, "colour_CIELAB": {"L*": 77, "a*": 0, "b*": -3, "C*": 3}, "sunlight_absorbed_by_an_opaque_piece_percent": 46, "daylight_through_a_10_nm_film_percent": 18, "width_of_hyperbolic_range_eV": 0.0, "absorption_of_a_small_sphere_in_water_um2_per_um3": {"400 to 700 nm": 7.9, "700 to 1350 nm": 4.8}, "mean_interband_ε2_from_800_to_2500_nm": 26}, "ground_state": {"method": "r²SCAN", "program": "dft", "energy_above_hull_meV_per_atom": 31, "magnetic_order": "ferromagnetic"}, "notes_on_the_results": {"notes": ["The free electrons' plasma energy is 3.58 eV (3.6 across c and 3.5 along c). The mean ε₁ first rises through zero at 1.00 eV, but with an ε₂ of 25 that is too damped to count as a plasmon. The lowest zero that is sharp, or has little loss, is the plasmon at 17.20 eV.", "Up to 8 eV, the mean ε₂ of the transitions between bands has a local peak of 27 at 3.0 eV. It is already over 1 at 0.3 eV, the lowest energy that is looked at, so no onset is given. A clear window, in which it stays under 1 just above the plasmon, is looked for only where the plasmon lies under 5 eV.", "Between 0.5 and 5 eV, a small sphere of it in water absorbs with its most prominent peak at 1.21 eV, where its cross-section for each volume is 5.4 μm² per μm³ and ε is 5.5 + 19i for the polarisation that absorbs most. By 5 eV that cross-section has risen further, to 41. The sphere's plasmon needs ε₁ near −3.5 and a small ε₂.", "From 0.97 eV to 1.02 eV, ε₁ is negative for one polarisation and positive for another. But to count as hyperbolic it has to be larger in size than ε₂ in both, and no such range is 0.05 eV wide. Within that stretch it comes nearest at 0.99 eV, where ε is −0.90 + 26i across c and 1.1 + 22i along c.", "The remaining notes are on the crystal's structure and ground state.", "The crystal lies 31 meV per atom above another structure of this formula, one from our own calculations in space group Fm-3m."]}, "run_times": {"this_property": ["r²SCAN single point with independent-particle optics (4 atoms, 3,872 k-points, 968-point k-mesh for the optics, 71 bands, k·p interpolation between the k-points, spin-polarised): 2.4 min on 4 vCPUs (Intel Xeon)."]}}